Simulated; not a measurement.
{"formula": "TiTaSbO6", "space_group": "P-31c", "property": "Bader charges", "method": {"name": "r²SCAN, with Bader's analysis of the density", "program": "our DFT code", "known_error": "In our tests on over 100 crystals, our DFT code's and VASP's mean charges of an element differed by 0.01 e in the median, and by about 0.3 e at most, in perchlorates, where our DFT code's match a calculation with all the electrons."}, "notes": ["A Bader charge is not an oxidation state: in a salt it's usually smaller, and in an alloy it also counts how the atoms share the space.", "Our own script averages the atoms' charges, and gives any maximum of the density on a bond between two like atoms of a non-metal or metalloid to those atoms.", "The values leave out spin–orbit coupling.", "The remaining notes are on the crystal's structure and ground state.", "The gap in r²SCAN is typically 20 to 30% too narrow, by our tests."], "structure": {"cell": {"a": 5.19, "c": 9.611}, "sites": [["Ti", "2c", "1/3", "2/3", 0.25], ["Ta", "2d", "2/3", "1/3", 0.25], ["Sb", "2b", 0, 0, 0], ["O", "12i", 0.0031, 0.3647, 0.1384]], "relaxed_in": "r²SCAN", "starting_structure": "a calculated one from the Alexandria database"}, "values": {"mean_charges_e": {"Ti": 2.33, "Ta": 2.99, "Sb": 2.14, "O": -1.24}, "mean_basin_volumes_Å3": {"Ti": 6.8, "Ta": 9.0, "Sb": 15.6, "O": 13.4}}, "ground_state": {"method": "r²SCAN", "program": "our DFT code", "energy_above_hull_meV_per_atom": 107, "magnetic_order": "none"}, "notes_on_the_results": {"notes": ["The remaining notes are on the crystal's structure and ground state.", "Another structure of this formula, one from the Materials Project in space group P-1, lies 99 meV per atom below the crystal."]}, "run_times": {"this_property": ["Our DFT code, r²SCAN single point with Bader charges (18 atoms, 196 k-points): 15 s on 4 vCPUs (AMD EPYC)."]}}